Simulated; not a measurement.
{"material": "V₂C on Si(001)", "family": "metallic compounds on silicon and germanium", "design": {"semiconductor": "Si", "face": "(001)", "contact": "V2C"}, "name": "V₂C on Si(001)", "semiconductor": "Si", "semiconductor_face": "(001)", "contact": "V2C", "contact_structure": "relaxed from COD 1533881", "contact_space_group": "Pbcn", "spin": "none, so any magnetic order is left out", "terminating_element": null, "segregated_element": null, "method": "Periodic cells of alternating semiconductor and contact, each with two interfaces and its own orientation of the contact, which takes the strain. The learned potential PET-MAD chose each cell's endings and arrangement. Our DFT code then relaxed all but the semiconductor's middle in r²SCAN (PAW, 480 eV). A barrier joins r²SCAN's Fermi level to the bulk's HSE06 band edges through the electrostatic potential in that middle, with spin–orbit coupling in the valence edge. It and the interface energy are means of the cell's two interfaces. The interface energy is against the bulk semiconductor and the strained contact, whose strain energy is the learned potential's, at the chemical potentials given, and against the pure element for any added atoms. A relaxation has settled once its forces are under 0.12 eV/Å and the next step promises under 0.03 eV, or once they are under 0.35 eV/Å and two steps have gained under 0.03 eV.", "check_against_measurements": {"summary": "This method failed its comparison with measurements on such contacts. Against published barriers of 12 compound contacts on Si and Ge, half of them sputtered nitrides and most with one reading, it was 0.30 eV off (root mean square). The difference between two contacts was 0.36 eV off, which is worse than the 0.26 eV of predicting none, and had the right sign in only 7 of 18 pairs that differ by 0.2 eV or more. Three of the nitrides, including the worst miss, had an amorphous layer at the interface, which the calculation lacks, but it fails without them too. SiGe and interface energies are unchecked. So these values are this method's, and aren't known to be a real contact's.", "properties": {}}, "notes": ["every interface is clean and at 0 K; the search lets the outer 3 to 4 Å of each crystal mix, which for a reactive metal can take up most or all of the contact, as that may be only 11 Å thick", "the search is short and can miss the lowest arrangement, and the barriers have no image lowering or band bending", "the k-mesh is shifted to leave out the zone's centre, so states at a band's very edge aren't sampled; a negative barrier means that the Fermi level lies in the band, and its size is rough", "VASP supplied the band edges' small steps from the k-mesh to the true extrema, and the spin–orbit shift"], "caution": "Some of these results are doubtful; see the notes after them.", "electron_barrier_eV": 0.38, "hole_barrier_eV": 0.74, "hse06_band_gap_eV": 1.12, "interface_energy_J_per_m2": 1.42, "values_are": "means over the cells", "cells_without_a_result": 0, "barrier_standard_error_eV": 0.1, "barrier_standard_error_is": "from the 0.14 eV by which such a contact's cells usually scatter", "chemical_potentials_against_the_elements_eV": {"Si": 0.0, "V": -0.45, "C": -0.9}, "cells": [{"contact_face": "(011)", "contact_strains_percent": [3.5, -2.9], "area_angstrom2": 103.6, "formula": "C44Si127V98", "electron_barrier_eV": 0.45, "hole_barrier_eV": 0.67, "interface_energy_J_per_m2": 1.49, "rough_electron_barriers_at_the_semiconductors_upper_and_lower_faces_from_the_field_in_its_middle_eV": [0.51, 0.39], "k_mesh": [4, 2, 1], "largest_force_eV_per_angstrom": 0.094, "relaxation_settled": true, "thickest_mixed_layer_angstrom": 1.9, "contact_atoms": 142, "contact_atoms_over_3.6_angstrom_from_the_semiconductors": 88, "structure_from_the_learned_potential": {"lattice_angstrom": [[3.846, 7.693, 0.0], [-11.539, 3.846, 0.0], [-0.335, 1.198, 38.834]], "species": ["C", "C", "C", "V", "V", "V", "V", "V", "V", "C", "C", "C", "V", "V", "V", "V", "V", "V", "C", "C", "C", "V", "V", "V", "V", "V", "V", "C", "V", "V", "C", "Si", "Si", "V", "Si", "Si", "Si", "Si", "Si", "Si", "V", "Si", "Si", "Si", "Si", "Si", "Si", "Si", "Si", "Si", "Si", "Si", "Si", "Si", "Si", "Si", "Si", "Si", "Si", "Si", "Si", "Si", "Si", "Si", "Si", "Si", "Si", "Si", "Si", "Si", "Si", "Si", "Si", "Si", "Si", "Si", "Si", "Si", "Si", "Si", "Si", "Si", "Si", "Si", "Si", "Si", "Si", "Si", "Si", "Si", "Si", "Si", "Si", "Si", "Si", "Si", "Si", "Si", "Si", "Si", "Si", "Si", "Si", "Si", "Si", "Si", "Si", "Si", "Si", "Si", "Si", "Si", "Si", "Si", "Si", "Si", "Si", "Si", "Si", "Si", "Si", "Si", "Si", "Si", "Si", "Si", "Si", "Si", "Si", "Si", "Si", "Si", "Si", "Si", "Si", "Si", "Si", "Si", "Si", "Si", "Si", "Si", "Si", "Si", "Si", "Si", "Si", "Si", "Si", "V", "Si", "Si", "Si", "Si", "V", "Si", "Si", "Si", "V", "Si", "Si", "V", "Si", "Si", "V", "V", "V", "V", "V", "V", "C", "C", "C", "V", "V", "V", "V", "V", "V", "C", "C", "C", "V", "V", "V", "V", "V", "V", "C", "C", "C", "V", "V", "V", "V", "V", "V", "C", "C", "C", "V", "V", "V", "V", "V", "V", "C", "C", "C", "V", "V", "V", "V", "V", "V", "C", "C", "C", "V", "V", "V", "V", "V", "V", "C", "C", "C", "V", "V", "V", "V", "V", "V", "C", "C", "C", "V", "V", "V", "V", "V", "V", "C", "C", "C", "V", "V", "V", "V", "V", "V", "C", "C", "C", "V", "V", "V", "V", "V", "V", "C", "C", "C", "V", "V", "V", "V", "V", "V"], "cartesian_positions_angstrom": [[-1.342, 2.385, -15.447], [-3.909, 6.213, -15.401], [-6.467, 10.035, -15.383], [0.696, 2.25, -15.169], [-4.434, 9.95, -15.152], [-1.873, 6.135, -15.127], [-1.827, 8.767, -14.856], [-8.259, 4.938, -14.814], [0.722, 4.978, -14.791], [-6.243, 4.751, -14.475], [0.179, 8.636, -14.503], [-8.801, 8.672, -14.475], [-1.658, 0.764, -14.4], [-4.221, 4.664, -14.187], [-6.79, 8.464, -14.169], [-1.522, 3.578, -13.827], [-4.134, 7.376, -13.765], [-10.508, 3.544, -13.765], [-3.408, 9.199, -13.583], [-0.843, 5.412, -13.546], [-9.814, 5.378, -13.543], [-9.103, 7.192, -13.209], [-6.449, 3.255, -13.12], [-0.01, 7.163, -13.124], [-6.457, 5.942, -12.874], [2.551, 6.001, -12.837], [-3.91, 2.122, -12.811], [-3.052, 3.949, -12.601], [0.129, 2.108, -12.453], [-4.993, 9.75, -12.45], [-5.648, 7.789, -12.373], [-2.074, 8.389, -12.375], [-8.528, 4.54, -12.28], [-2.366, 5.806, -12.286], [0.338, 4.604, -12.213], [-1.894, 0.622, -11.999], [-4.69, 4.266, -11.69], [-7.406, 7.97, -11.608], [-7.352, 11.305, -11.43], [-4.091, 7.591, -11.234], [-1.976, 2.906, -11.199], [-7.757, 5.887, -10.407], [-0.025, 8.941, -10.419], [0.03, 6.353, -10.377], [-3.794, 9.721, -10.241], [0.067, 1.818, -10.084], [-7.598, 9.588, -9.952], [-3.943, 5.666, -9.973], [-1.851, 5.771, -8.916], [-1.848, 9.55, -8.929], [1.858, 5.81, -8.883], [-1.975, 1.882, -8.873], [-9.536, 5.838, -8.839], [-5.936, 5.745, -8.792], [-5.628, 9.632, -8.721], [-1.899, 3.84, -7.532], [-1.956, 7.679, -7.503], [-5.758, 3.782, -7.512], [1.897, 3.902, -7.495], [1.912, 7.685, -7.472], [-9.558, 3.902, -7.456], [-5.783, 7.675, -7.434], [0.018, 0.013, -6.132], [-0.009, 3.841, -6.127], [-7.653, 3.836, -6.106], [-7.718, 7.711, -6.114], [-0.025, 7.69, -6.128], [-3.83, 3.855, -6.149], [-3.848, 7.676, -6.109], [0.0, 1.923, -4.76], [0.0, 5.77, -4.76], [-7.693, 5.77, -4.76], [-7.693, 9.616, -4.76], [-3.846, 1.923, -4.76], [-3.846, 5.77, -4.76], [-3.846, 9.616, -4.76], [-5.77, 9.616, -3.4], [-9.616, 5.77, -3.4], [-5.77, 1.923, -3.4], [-5.77, 5.77, -3.4], [1.923, 5.77, -3.4], [-1.923, 1.923, -3.4], [-1.923, 5.77, -3.4], [-9.616, 3.846, -2.04], [-9.616, 7.693, -2.04], [-5.77, 3.846, -2.04], [-5.77, 7.693, -2.04], [1.923, 7.693, -2.04], [-1.923, 3.846, -2.04], [-1.923, 7.693, -2.04], [-3.846, 7.693, -0.68], [-7.693, 3.846, -0.68], [0.0, 7.693, -0.68], [-3.846, 3.846, -0.68], [-7.693, 7.693, -0.68], [0.0, 0.0, -0.68], [0.0, 3.846, -0.68], [-3.846, 9.616, 0.68], [-7.693, 5.77, 0.68], [-3.846, 1.923, 0.68], [-3.846, 5.77, 0.68], [-7.693, 9.616, 0.68], [0.0, 1.923, 0.68], [0.0, 5.77, 0.68], [-1.923, 5.77, 2.04], [-5.77, 1.923, 2.04], [1.923, 5.77, 2.04], [-1.923, 1.923, 2.04], [-5.77, 5.77, 2.04], [-5.77, 9.616, 2.04], [-9.616, 5.77, 2.04], [-1.923, 7.693, 3.4], [-5.77, 3.846, 3.4], [1.923, 7.693, 3.4], [-1.923, 3.846, 3.4], [-5.77, 7.693, 3.4], [-9.616, 3.846, 3.4], [-9.616, 7.693, 3.4], [0.0, 3.846, 4.76], [0.0, 7.693, 4.76], [-7.693, 7.693, 4.76], [0.0, 0.0, 4.76], [-3.846, 3.846, 4.76], [-3.846, 7.693, 4.76], [-7.693, 3.846, 4.76], [-0.04, 5.753, 6.088], [-3.82, 1.94, 6.13], [-7.677, 9.618, 6.134], [0.032, 1.939, 6.158], [-3.817, 5.758, 6.122], [-3.868, 9.621, 6.134], [-7.757, 5.76, 6.119], [-5.804, 5.681, 7.381], [1.879, 5.746, 7.402], [-1.916, 9.622, 7.445], [-1.888, 2.022, 7.511], [-1.901, 5.711, 7.516], [-5.779, 9.696, 7.546], [-9.613, 5.828, 7.596], [1.969, 7.688, 8.626], [-5.901, 7.615, 8.614], [-1.865, 7.688, 8.765], [-5.84, 3.834, 8.814], [1.881, 3.949, 8.906], [-1.853, 3.864, 9.032], [-9.582, 4.455, 9.513], [-3.99, 7.62, 9.918], [-7.821, 11.218, 10.086], [0.238, 7.867, 10.126], [-5.671, 9.641, 10.098], [-7.671, 7.757, 10.193], [-3.984, 3.872, 10.237], [-7.558, 3.395, 10.413], [0.167, 3.511, 10.538], [-1.903, 7.382, 11.263], [-5.578, 2.22, 11.305], [-8.369, 5.589, 11.348], [0.284, 5.867, 11.402], [-1.924, 4.615, 11.55], [-4.2, 5.87, 11.682], [-1.776, 1.966, 11.786], [-10.829, 5.119, 11.776], [-7.29, 9.675, 11.8], [-4.191, 8.768, 12.01], [-9.292, 8.295, 12.327], [-6.441, 4.509, 12.365], [-0.093, 8.473, 12.496], [-6.658, 7.249, 12.51], [2.342, 7.239, 12.616], [-4.008, 3.403, 12.726], [-4.701, 7.202, 13.024], [-7.143, 11.175, 13.025], [-1.972, 3.386, 13.087], [-8.945, 3.192, 13.063], [0.052, 3.265, 13.203], [-2.688, 7.068, 13.466], [-2.482, 9.701, 13.717], [-8.866, 5.846, 13.749], [0.032, 5.909, 13.792], [-8.126, 7.673, 13.878], [-5.547, 3.826, 13.996], [0.886, 7.67, 14.025], [-7.405, 9.528, 14.27], [-4.88, 5.681, 14.319], [-2.212, 1.827, 14.342], [-4.906, 8.414, 14.579], [-2.298, 4.554, 14.636], [0.267, 0.714, 14.616], [-4.113, 10.215, 14.822], [1.054, 2.521, 14.864], [-1.519, 6.356, 14.945], [-0.738, 8.147, 15.173], [-7.179, 4.296, 15.109], [1.838, 4.308, 15.101], [1.925, 7.011, 15.591], [-4.501, 3.194, 15.592], [-7.101, 7.042, 15.562], [-2.477, 3.065, 15.902], [-5.086, 6.922, 15.874], [-7.604, 10.74, 15.869], [-0.436, 2.974, 16.158], [-3.054, 6.806, 16.18], [-5.582, 10.671, 16.128], [-0.46, 5.619, 16.507], [-3.034, 9.47, 16.45], [-9.435, 5.629, 16.474], [-4.848, 1.651, 16.777], [-7.41, 5.492, 16.758], [1.583, 5.472, 16.769], [-2.815, 1.511, 17.078], [-5.394, 5.359, 17.07], [-7.932, 9.185, 17.052], [-0.15, 0.41, 17.493], [-2.727, 4.265, 17.511], [-5.297, 8.11, 17.49], [-1.985, 6.068, 17.755], [-4.549, 9.915, 17.714], [0.59, 2.219, 17.737], [-1.219, 7.871, 18.069], [-7.628, 4.021, 18.058], [1.363, 4.019, 18.073], [1.358, 6.709, 18.349], [-5.078, 2.873, 18.349], [-7.63, 6.714, 18.351], [-1.732, 0.827, 18.674], [-4.314, 4.682, 18.681], [-6.869, 8.524, 18.68], [-3.565, 6.486, 18.934], [-6.122, 10.332, 18.92], [-0.992, 2.637, 18.92], [-0.891, 5.394, 19.355], [-3.473, 9.23, 19.344], [-9.876, 5.381, 19.356], [-1.449, 9.088, 19.642], [-7.855, 5.239, 19.644], [1.132, 5.242, 19.648], [-3.259, 1.268, 19.923], [-5.825, 5.125, 19.94], [-8.378, 8.966, 19.945], [-3.261, 3.952, 20.258], [-5.824, 7.796, 20.264], [3.155, 7.795, 20.258], [-3.793, 7.682, 20.552], [-10.2, 3.825, 20.552], [-1.223, 3.844, 20.531], [-1.768, 7.54, 20.838], [-8.178, 3.684, 20.827], [0.802, 3.688, 20.83], [0.898, 6.434, 21.272], [-5.518, 2.596, 21.252], [-8.08, 6.436, 21.27], [-4.769, 4.397, 21.518], [-7.33, 8.235, 21.533], [1.645, 8.234, 21.51], [-4.006, 6.202, 21.851], [-6.57, 10.038, 21.853], [-1.451, 2.358, 21.804], [-1.449, 5.061, 22.113], [-4.027, 8.893, 22.128], [-10.424, 5.034, 22.137], [-0.687, 6.86, 22.453], [-7.101, 3.009, 22.428], [-9.659, 6.85, 22.44], [-6.339, 4.802, 22.71], [-8.912, 8.66, 22.717], [0.055, 8.658, 22.676], [-3.703, 3.721, 23.142], [-6.267, 7.548, 23.171], [2.721, 7.564, 23.158]]}, "structure_relaxed_in_r2scan": {"lattice_angstrom": [[3.846, 7.693, 0.0], [-11.539, 3.846, 0.0], [-0.388, 1.241, 38.819]], "species": ["C", "C", "C", "V", "V", "V", "V", "V", "V", "C", "C", "C", "V", "V", "V", "V", "V", "V", "C", "C", "C", "V", "V", "V", "V", "V", "V", "C", "V", "V", "C", "Si", "Si", "V", "Si", "Si", "Si", "Si", "Si", "Si", "V", "Si", "Si", "Si", "Si", "Si", "Si", "Si", "Si", "Si", "Si", "Si", "Si", "Si", "Si", "Si", "Si", "Si", "Si", "Si", "Si", "Si", "Si", "Si", "Si", "Si", "Si", "Si", "Si", "Si", "Si", "Si", "Si", "Si", "Si", "Si", "Si", "Si", "Si", "Si", "Si", "Si", "Si", "Si", "Si", "Si", "Si", "Si", "Si", "Si", "Si", "Si", "Si", "Si", "Si", "Si", "Si", "Si", "Si", "Si", "Si", "Si", "Si", "Si", "Si", "Si", "Si", "Si", "Si", "Si", "Si", "Si", "Si", "Si", "Si", "Si", "Si", "Si", "Si", "Si", "Si", "Si", "Si", "Si", "Si", "Si", "Si", "Si", "Si", "Si", "Si", "Si", "Si", "Si", "Si", "Si", "Si", "Si", "Si", "Si", "Si", "Si", "Si", "Si", "Si", "Si", "Si", "Si", "Si", "V", "Si", "Si", "Si", "Si", "V", "Si", "Si", "Si", "V", "Si", "Si", "V", "Si", "Si", "V", "V", "V", "V", "V", "V", "C", "C", "C", "V", "V", "V", "V", "V", "V", "C", "C", "C", "V", "V", "V", "V", "V", "V", "C", "C", "C", "V", "V", "V", "V", "V", "V", "C", "C", "C", "V", "V", "V", "V", "V", "V", "C", "C", "C", "V", "V", "V", "V", "V", "V", "C", "C", "C", "V", "V", "V", "V", "V", "V", "C", "C", "C", "V", "V", "V", "V", "V", "V", "C", "C", "C", "V", "V", "V", "V", "V", "V", "C", "C", "C", "V", "V", "V", "V", "V", "V", "C", "C", "C", "V", "V", "V", "V", "V", "V", "C", "C", "C", "V", "V", "V", "V", "V", "V"], "cartesian_positions_angstrom": [[-1.3, 2.329, -15.452], [-3.856, 6.162, -15.408], [-6.405, 9.979, -15.397], [0.738, 2.208, -15.156], [-4.367, 9.878, -15.158], [-1.817, 6.089, -15.147], [-1.754, 8.718, -14.831], [-8.214, 4.898, -14.797], [0.784, 4.923, -14.801], [-6.173, 4.747, -14.515], [0.269, 8.596, -14.48], [-8.729, 8.652, -14.496], [-1.571, 0.728, -14.353], [-4.151, 4.598, -14.211], [-6.73, 8.412, -14.171], [-1.494, 3.557, -13.853], [-4.061, 7.336, -13.78], [-10.373, 3.51, -13.819], [-3.312, 9.174, -13.57], [-0.792, 5.363, -13.571], [-9.74, 5.364, -13.504], [-9.034, 7.181, -13.231], [-6.353, 3.266, -13.21], [0.096, 7.081, -13.149], [-6.394, 5.958, -12.948], [2.587, 6.052, -12.91], [-3.837, 2.098, -12.796], [-2.976, 3.936, -12.605], [0.139, 2.062, -12.511], [-4.905, 9.722, -12.512], [-5.597, 7.778, -12.375], [-1.973, 8.369, -12.343], [-8.435, 4.479, -12.258], [-2.307, 5.804, -12.345], [0.4, 4.539, -12.237], [-1.897, 0.571, -11.92], [-4.619, 4.239, -11.713], [-7.362, 7.978, -11.606], [-7.281, 11.258, -11.49], [-4.025, 7.617, -11.234], [-1.968, 2.89, -11.192], [-7.778, 5.894, -10.417], [-0.066, 8.985, -10.389], [-0.049, 6.405, -10.412], [-3.864, 9.739, -10.206], [0.047, 1.764, -10.138], [-7.601, 9.594, -9.948], [-3.957, 5.679, -9.976], [-1.868, 5.783, -8.911], [-1.898, 9.601, -8.918], [1.813, 5.806, -8.939], [-1.978, 1.859, -8.858], [-9.573, 5.825, -8.853], [-5.958, 5.755, -8.801], [-5.663, 9.607, -8.681], [-1.912, 3.842, -7.534], [-1.971, 7.703, -7.508], [-5.779, 3.808, -7.495], [1.874, 3.901, -7.513], [1.908, 7.656, -7.48], [-9.57, 3.898, -7.448], [-5.797, 7.658, -7.406], [0.006, 0.01, -6.129], [-0.018, 3.838, -6.126], [-7.669, 3.842, -6.096], [-7.743, 7.708, -6.118], [-0.032, 7.694, -6.134], [-3.844, 3.859, -6.146], [-3.852, 7.675, -6.101], [0.0, 1.923, -4.76], [0.0, 5.77, -4.76], [-7.693, 5.77, -4.76], [-7.693, 9.616, -4.76], [-3.846, 1.923, -4.76], [-3.846, 5.77, -4.76], [-3.846, 9.616, -4.76], [-5.77, 9.616, -3.4], [-9.616, 5.77, -3.4], [-5.77, 1.923, -3.4], [-5.77, 5.77, -3.4], [1.923, 5.77, -3.4], [-1.923, 1.923, -3.4], [-1.923, 5.77, -3.4], [-9.616, 3.846, -2.04], [-9.616, 7.693, -2.04], [-5.77, 3.846, -2.04], [-5.77, 7.693, -2.04], [1.923, 7.693, -2.04], [-1.923, 3.846, -2.04], [-1.923, 7.693, -2.04], [-3.846, 7.693, -0.68], [-7.693, 3.846, -0.68], [0.0, 7.693, -0.68], [-3.846, 3.846, -0.68], [-7.693, 7.693, -0.68], [0.0, 0.0, -0.68], [0.0, 3.846, -0.68], [-3.846, 9.616, 0.68], [-7.693, 5.77, 0.68], [-3.846, 1.923, 0.68], [-3.846, 5.77, 0.68], [-7.693, 9.616, 0.68], [0.0, 1.923, 0.68], [0.0, 5.77, 0.68], [-1.923, 5.77, 2.04], [-5.77, 1.923, 2.04], [1.923, 5.77, 2.04], [-1.923, 1.923, 2.04], [-5.77, 5.77, 2.04], [-5.77, 9.616, 2.04], [-9.616, 5.77, 2.04], [-1.923, 7.693, 3.4], [-5.77, 3.846, 3.4], [1.923, 7.693, 3.4], [-1.923, 3.846, 3.4], [-5.77, 7.693, 3.4], [-9.616, 3.846, 3.4], [-9.616, 7.693, 3.4], [0.0, 3.846, 4.76], [0.0, 7.693, 4.76], [-7.693, 7.693, 4.76], [0.0, 0.0, 4.76], [-3.846, 3.846, 4.76], [-3.846, 7.693, 4.76], [-7.693, 3.846, 4.76], [-0.024, 5.751, 6.091], [-3.802, 1.939, 6.125], [-7.668, 9.615, 6.135], [0.03, 1.941, 6.167], [-3.808, 5.761, 6.105], [-3.879, 9.628, 6.121], [-7.753, 5.76, 6.129], [-5.777, 5.673, 7.37], [1.892, 5.735, 7.423], [-1.911, 9.649, 7.404], [-1.888, 2.024, 7.542], [-1.901, 5.724, 7.502], [-5.772, 9.74, 7.526], [-9.616, 5.802, 7.613], [1.972, 7.679, 8.664], [-5.867, 7.648, 8.542], [-1.854, 7.723, 8.711], [-5.85, 3.836, 8.801], [1.887, 3.93, 8.941], [-1.891, 3.904, 9.047], [-9.648, 4.402, 9.547], [-3.944, 7.726, 9.887], [-7.854, 11.205, 10.189], [0.21, 7.855, 10.125], [-5.688, 9.571, 10.079], [-7.623, 7.729, 10.175], [-4.063, 3.876, 10.33], [-7.578, 3.356, 10.361], [0.134, 3.482, 10.55], [-1.912, 7.298, 11.212], [-5.633, 2.182, 11.318], [-8.394, 5.592, 11.343], [0.258, 5.852, 11.423], [-1.957, 4.606, 11.538], [-4.203, 5.872, 11.685], [-1.84, 1.955, 11.771], [-10.857, 5.214, 11.861], [-7.25, 9.644, 11.813], [-4.195, 8.788, 12.012], [-9.323, 8.2, 12.285], [-6.528, 4.44, 12.381], [-0.145, 8.426, 12.494], [-6.669, 7.248, 12.485], [2.374, 7.211, 12.651], [-4.045, 3.338, 12.758], [-4.699, 7.2, 12.989], [-7.114, 11.196, 13.014], [-1.99, 3.391, 13.064], [-8.962, 3.182, 13.098], [0.017, 3.273, 13.241], [-2.688, 7.063, 13.481], [-2.495, 9.67, 13.753], [-8.867, 5.85, 13.748], [0.077, 5.896, 13.818], [-8.148, 7.67, 13.879], [-5.59, 3.805, 14.003], [0.89, 7.661, 14.013], [-7.444, 9.526, 14.242], [-4.885, 5.655, 14.3], [-2.215, 1.817, 14.313], [-4.914, 8.399, 14.566], [-2.322, 4.564, 14.612], [0.274, 0.717, 14.626], [-4.128, 10.206, 14.835], [1.068, 2.523, 14.875], [-1.497, 6.346, 14.932], [-0.726, 8.151, 15.171], [-7.206, 4.298, 15.118], [1.831, 4.32, 15.107], [1.924, 7.043, 15.596], [-4.516, 3.219, 15.59], [-7.094, 7.06, 15.545], [-2.484, 3.058, 15.872], [-5.087, 6.902, 15.856], [-7.612, 10.731, 15.859], [-0.445, 2.972, 16.142], [-3.048, 6.808, 16.144], [-5.596, 10.649, 16.124], [-0.442, 5.605, 16.499], [-3.015, 9.468, 16.442], [-9.417, 5.622, 16.484], [-4.828, 1.658, 16.778], [-7.391, 5.507, 16.756], [1.596, 5.485, 16.769], [-2.799, 1.495, 17.059], [-5.378, 5.332, 17.051], [-7.923, 9.161, 17.038], [-0.146, 0.395, 17.491], [-2.718, 4.248, 17.496], [-5.282, 8.096, 17.478], [-1.987, 6.056, 17.735], [-4.549, 9.904, 17.705], [0.585, 2.21, 17.719], [-1.202, 7.86, 18.053], [-7.624, 4.019, 18.037], [1.37, 4.014, 18.056], [1.367, 6.714, 18.347], [-5.066, 2.868, 18.35], [-7.626, 6.715, 18.347], [-1.722, 0.837, 18.676], [-4.299, 4.683, 18.672], [-6.852, 8.528, 18.674], [-3.569, 6.495, 18.904], [-6.127, 10.341, 18.9], [-0.992, 2.65, 18.905], [-0.885, 5.416, 19.344], [-3.463, 9.254, 19.339], [-9.873, 5.405, 19.352], [-1.447, 9.068, 19.629], [-7.859, 5.224, 19.626], [1.131, 5.226, 19.632], [-3.258, 1.269, 19.917], [-5.83, 5.11, 19.921], [-8.382, 8.957, 19.922], [-3.246, 3.951, 20.248], [-5.811, 7.79, 20.259], [3.169, 7.799, 20.26], [-3.781, 7.691, 20.538], [-10.189, 3.836, 20.54], [-1.209, 3.854, 20.524], [-1.769, 7.509, 20.814], [-8.174, 3.653, 20.808], [0.812, 3.661, 20.82], [0.909, 6.416, 21.259], [-5.501, 2.568, 21.26], [-8.069, 6.41, 21.266], [-4.768, 4.381, 21.5], [-7.336, 8.223, 21.51], [1.644, 8.225, 21.501], [-4.014, 6.194, 21.825], [-6.57, 10.037, 21.828], [-1.433, 2.351, 21.784], [-1.455, 5.063, 22.103], [-4.016, 8.889, 22.123], [-10.412, 5.038, 22.132], [-0.68, 6.862, 22.434], [-7.087, 3.004, 22.415], [-9.653, 6.857, 22.437], [-6.348, 4.811, 22.688], [-8.909, 8.67, 22.699], [0.066, 8.658, 22.677], [-3.72, 3.727, 23.141], [-6.262, 7.578, 23.158], [2.735, 7.577, 23.135]]}}, {"contact_face": "(111)", "contact_strains_percent": [4.4, -5.0], "area_angstrom2": 88.8, "formula": "C32Si101V69", "electron_barrier_eV": 0.31, "hole_barrier_eV": 0.81, "interface_energy_J_per_m2": 1.35, "rough_electron_barriers_at_the_semiconductors_upper_and_lower_faces_from_the_field_in_its_middle_eV": [0.37, 0.25], "depth_of_the_deepest_atom_whose_bonding_differs_from_the_bulks_angstrom": 4.2, "k_mesh": [4, 2, 1], "largest_force_eV_per_angstrom": 0.099, "relaxation_settled": true, "thickest_mixed_layer_angstrom": 1.4, "contact_atoms": 101, "contact_atoms_over_3.6_angstrom_from_the_semiconductors": 52, "structure_from_the_learned_potential": {"lattice_angstrom": [[7.693, 0.0, 0.0], [0.0, 11.539, 0.0], [1.248, 4.419, 34.32]], "species": ["V", "V", "V", "V", "V", "V", "V", "V", "C", "C", "C", "C", "V", "V", "C", "V", "C", "V", "C", "C", "V", "V", "V", "V", "V", "V", "V", "V", "Si", "Si", "Si", "V", "Si", "Si", "Si", "V", "Si", "Si", "Si", "Si", "Si", "Si", "Si", "Si", "Si", "Si", "Si", "Si", "Si", "Si", "Si", "Si", "Si", "Si", "Si", "Si", "Si", "Si", "Si", "Si", "Si", "Si", "Si", "Si", "Si", "Si", "Si", "Si", "Si", "Si", "Si", "Si", "Si", "Si", "Si", "Si", "Si", "Si", "Si", "Si", "Si", "Si", "Si", "Si", "Si", "Si", "Si", "Si", "Si", "Si", "Si", "Si", "Si", "Si", "Si", "Si", "Si", "Si", "Si", "Si", "Si", "Si", "Si", "Si", "Si", "Si", "Si", "Si", "Si", "Si", "Si", "Si", "Si", "Si", "Si", "Si", "Si", "Si", "Si", "Si", "Si", "Si", "Si", "Si", "Si", "Si", "V", "Si", "Si", "Si", "Si", "V", "V", "Si", "V", "V", "V", "V", "V", "C", "C", "V", "C", "V", "V", "C", "C", "C", "C", "V", "V", "V", "V", "C", "V", "V", "V", "V", "V", "V", "V", "V", "C", "C", "C", "C", "V", "V", "V", "V", "C", "C", "C", "C", "V", "V", "V", "V", "V", "V", "V", "V", "V", "V", "V", "V", "C", "C", "C", "C", "V", "V", "V", "V", "C", "C", "C", "C", "V", "V", "V", "V"], "cartesian_positions_angstrom": [[1.944, 1.417, -14.134], [5.801, 7.182, -14.074], [1.758, 10.352, -13.892], [5.57, 4.558, -13.848], [3.088, 7.727, -13.313], [6.934, 1.925, -13.261], [2.681, 5.064, -13.105], [6.459, 10.797, -13.104], [1.425, 6.718, -12.919], [5.267, 0.914, -12.836], [3.369, 9.597, -12.838], [7.193, 3.832, -12.803], [0.16, 8.307, -12.664], [4.03, 2.522, -12.594], [0.562, 10.2, -12.381], [7.488, 5.747, -12.359], [4.436, 4.437, -12.268], [3.597, 11.486, -12.282], [2.378, 1.595, -12.136], [6.222, 7.376, -12.076], [1.237, 3.278, -11.852], [5.039, 9.082, -11.676], [0.854, 0.484, -11.73], [4.764, 6.227, -11.483], [2.093, 9.357, -11.282], [6.037, 3.77, -11.157], [1.931, 6.518, -11.005], [5.733, 0.562, -10.909], [3.306, 4.326, -10.731], [7.306, 10.064, -10.72], [3.739, 1.901, -10.158], [6.798, 7.685, -10.191], [7.584, 2.059, -10.138], [0.007, 5.321, -9.973], [3.718, 10.568, -9.965], [3.624, 7.792, -9.651], [5.489, 5.742, -9.082], [5.639, 9.625, -8.979], [1.73, 9.577, -8.886], [1.836, 1.902, -8.802], [5.697, 1.942, -8.721], [2.038, 5.789, -8.705], [5.806, 7.64, -7.612], [1.888, 11.485, -7.491], [5.698, 3.944, -7.495], [5.789, 11.48, -7.461], [1.952, 7.735, -7.4], [1.941, 3.827, -7.447], [3.831, -0.016, -6.139], [3.838, 3.842, -6.084], [3.912, 7.702, -6.132], [0.0, -0.01, -6.1], [-0.028, 3.869, -6.151], [-0.02, 7.7, -6.125], [3.846, 1.923, -4.76], [3.846, 5.77, -4.76], [3.846, 9.616, -4.76], [0.0, 1.923, -4.76], [0.0, 5.77, -4.76], [0.0, 9.616, -4.76], [5.77, 9.616, -3.4], [5.77, 1.923, -3.4], [5.77, 5.77, -3.4], [1.923, 9.616, -3.4], [1.923, 1.923, -3.4], [1.923, 5.77, -3.4], [5.77, 11.539, -2.04], [5.77, 3.846, -2.04], [5.77, 7.693, -2.04], [1.923, 11.539, -2.04], [1.923, 3.846, -2.04], [1.923, 7.693, -2.04], [0.0, 7.693, -0.68], [0.0, 0.0, -0.68], [0.0, 3.846, -0.68], [3.846, 7.693, -0.68], [3.846, 0.0, -0.68], [3.846, 3.846, -0.68], [0.0, 9.616, 0.68], [0.0, 1.923, 0.68], [0.0, 5.77, 0.68], [3.846, 9.616, 0.68], [3.846, 1.923, 0.68], [3.846, 5.77, 0.68], [1.923, 5.77, 2.04], [1.923, 9.616, 2.04], [1.923, 1.923, 2.04], [5.77, 5.77, 2.04], [5.77, 9.616, 2.04], [5.77, 1.923, 2.04], [1.923, 7.693, 3.4], [1.923, 11.539, 3.4], [1.923, 3.846, 3.4], [5.77, 7.693, 3.4], [5.77, 11.539, 3.4], [5.77, 3.846, 3.4], [3.846, 3.846, 4.76], [3.846, 7.693, 4.76], [3.846, 0.0, 4.76], [0.0, 3.846, 4.76], [0.0, 7.693, 4.76], [0.0, 0.0, 4.76], [3.84, 5.762, 6.114], [3.887, 9.64, 6.118], [3.832, 1.92, 6.119], [7.681, 5.764, 6.125], [7.675, 9.584, 6.139], [7.689, 1.942, 6.125], [5.756, 1.966, 7.454], [1.952, 9.616, 7.441], [1.918, 5.674, 7.468], [5.752, 5.779, 7.481], [1.917, 1.942, 7.505], [5.771, 9.59, 7.563], [2.029, 7.635, 8.739], [5.825, 0.057, 8.815], [1.726, 0.001, 8.818], [5.8, 3.879, 8.838], [5.542, 7.622, 8.933], [2.02, 3.806, 8.961], [7.646, 8.235, 9.694], [3.767, 11.476, 9.919], [-0.009, 3.586, 10.186], [7.539, 0.544, 10.42], [3.616, 6.948, 10.463], [4.077, 3.711, 10.439], [1.604, 9.66, 10.771], [4.424, 9.536, 11.026], [4.904, 1.503, 11.372], [1.137, 7.044, 11.375], [6.773, 9.95, 11.486], [2.002, 4.496, 11.492], [5.9, 7.623, 11.681], [2.027, 1.985, 12.026], [7.231, 5.156, 12.192], [7.024, 2.469, 12.283], [3.284, 11.332, 12.341], [3.065, 8.266, 12.522], [4.422, 5.683, 12.612], [5.686, 4.081, 12.621], [1.873, 9.935, 12.721], [0.611, 11.522, 12.792], [7.545, 6.987, 12.802], [4.074, 3.061, 13.101], [0.311, 8.851, 13.293], [2.854, 4.716, 13.35], [6.731, 10.481, 13.414], [4.774, 7.52, 13.397], [0.834, 1.789, 13.526], [5.587, 0.617, 13.705], [1.646, 6.321, 13.682], [5.057, 9.475, 13.868], [1.226, 3.673, 13.922], [3.926, 11.224, 14.137], [6.402, 6.826, 14.389], [2.639, 1.265, 14.462], [6.169, 4.246, 14.628], [2.417, 10.01, 14.669], [3.754, 7.451, 15.119], [7.593, 1.736, 15.228], [3.321, 4.775, 15.337], [7.192, 10.561, 15.418], [2.139, 6.442, 15.632], [6.003, 0.693, 15.666], [4.088, 9.254, 15.707], [0.183, 3.605, 15.636], [4.752, 2.308, 15.825], [0.872, 8.059, 15.794], [4.39, 11.224, 16.084], [0.55, 5.445, 16.177], [5.056, 4.167, 16.312], [1.242, 9.919, 16.337], [6.997, 7.036, 16.342], [3.161, 1.3, 16.392], [5.837, 8.693, 16.56], [1.948, 2.949, 16.579], [5.371, 6.02, 16.824], [1.54, 0.248, 16.848], [6.739, 3.476, 17.294], [2.906, 9.205, 17.301], [2.633, 6.617, 17.591], [6.488, 0.824, 17.618], [4.015, 4.076, 18.021], [0.182, 9.835, 18.047], [3.613, 1.384, 18.326], [7.456, 7.147, 18.322], [2.403, 3.049, 18.525], [6.262, 8.801, 18.528], [4.339, 5.929, 18.539], [0.489, 0.154, 18.568], [5.014, 10.397, 18.727], [1.138, 4.648, 18.699], [4.695, 7.781, 19.089], [0.831, 2.025, 19.064], [5.353, 0.715, 19.281], [1.483, 6.493, 19.278], [7.26, 3.618, 19.245], [3.423, 9.371, 19.248], [6.068, 5.263, 19.518], [2.248, 11.035, 19.478], [5.654, 2.578, 19.76], [1.817, 8.338, 19.793]]}, "structure_relaxed_in_r2scan": {"lattice_angstrom": [[7.693, 0.0, 0.0], [0.0, 11.539, 0.0], [1.285, 4.419, 34.265]], "species": ["V", "V", "V", "V", "V", "V", "V", "V", "C", "C", "C", "C", "V", "V", "C", "V", "C", "V", "C", "C", "V", "V", "V", "V", "V", "V", "V", "V", "Si", "Si", "Si", "V", "Si", "Si", "Si", "V", "Si", "Si", "Si", "Si", "Si", "Si", "Si", "Si", "Si", "Si", "Si", "Si", "Si", "Si", "Si", "Si", "Si", "Si", "Si", "Si", "Si", "Si", "Si", "Si", "Si", "Si", "Si", "Si", "Si", "Si", "Si", "Si", "Si", "Si", "Si", "Si", "Si", "Si", "Si", "Si", "Si", "Si", "Si", "Si", "Si", "Si", "Si", "Si", "Si", "Si", "Si", "Si", "Si", "Si", "Si", "Si", "Si", "Si", "Si", "Si", "Si", "Si", "Si", "Si", "Si", "Si", "Si", "Si", "Si", "Si", "Si", "Si", "Si", "Si", "Si", "Si", "Si", "Si", "Si", "Si", "Si", "Si", "Si", "Si", "Si", "Si", "Si", "Si", "Si", "Si", "V", "Si", "Si", "Si", "Si", "V", "V", "Si", "V", "V", "V", "V", "V", "C", "C", "V", "C", "V", "V", "C", "C", "C", "C", "V", "V", "V", "V", "C", "V", "V", "V", "V", "V", "V", "V", "V", "C", "C", "C", "C", "V", "V", "V", "V", "C", "C", "C", "C", "V", "V", "V", "V", "V", "V", "V", "V", "V", "V", "V", "V", "C", "C", "C", "C", "V", "V", "V", "V", "C", "C", "C", "C", "V", "V", "V", "V"], "cartesian_positions_angstrom": [[1.899, 1.372, -14.083], [5.759, 7.162, -14.04], [1.703, 10.324, -13.866], [5.544, 4.525, -13.818], [3.046, 7.68, -13.312], [6.879, 1.919, -13.22], [2.618, 5.017, -13.095], [6.429, 10.77, -13.088], [1.376, 6.684, -12.904], [5.233, 0.87, -12.814], [3.334, 9.547, -12.832], [7.161, 3.82, -12.777], [0.127, 8.276, -12.675], [4.004, 2.48, -12.587], [0.524, 10.167, -12.328], [7.443, 5.729, -12.331], [4.385, 4.408, -12.264], [3.56, 11.445, -12.285], [2.365, 1.572, -12.081], [6.192, 7.371, -12.031], [1.216, 3.3, -11.806], [4.999, 9.044, -11.674], [0.825, 0.469, -11.731], [4.672, 6.25, -11.544], [2.052, 9.311, -11.287], [5.956, 3.814, -11.119], [1.95, 6.556, -10.99], [5.634, 0.498, -10.856], [3.278, 4.341, -10.695], [7.276, 10.024, -10.695], [3.691, 1.9, -10.167], [6.72, 7.667, -10.118], [7.511, 2.032, -10.145], [0.02, 5.293, -9.976], [3.667, 10.518, -9.977], [3.704, 7.745, -9.446], [5.45, 5.721, -9.175], [5.601, 9.675, -9.003], [1.686, 9.537, -8.892], [1.79, 1.876, -8.79], [5.657, 1.952, -8.674], [2.049, 5.738, -8.701], [5.857, 7.66, -7.666], [1.871, 11.448, -7.495], [5.667, 3.982, -7.505], [5.783, 11.484, -7.443], [1.945, 7.705, -7.396], [1.915, 3.799, -7.423], [3.815, -0.013, -6.132], [3.82, 3.84, -6.076], [3.926, 7.708, -6.166], [-0.002, -0.009, -6.089], [-0.058, 3.871, -6.146], [-0.018, 7.691, -6.123], [3.846, 1.923, -4.76], [3.846, 5.77, -4.76], [3.846, 9.616, -4.76], [0.0, 1.923, -4.76], [0.0, 5.77, -4.76], [0.0, 9.616, -4.76], [5.77, 9.616, -3.4], [5.77, 1.923, -3.4], [5.77, 5.77, -3.4], [1.923, 9.616, -3.4], [1.923, 1.923, -3.4], [1.923, 5.77, -3.4], [5.77, 11.539, -2.04], [5.77, 3.846, -2.04], [5.77, 7.693, -2.04], [1.923, 11.539, -2.04], [1.923, 3.846, -2.04], [1.923, 7.693, -2.04], [0.0, 7.693, -0.68], [0.0, 0.0, -0.68], [0.0, 3.846, -0.68], [3.846, 7.693, -0.68], [3.846, 0.0, -0.68], [3.846, 3.846, -0.68], [0.0, 9.616, 0.68], [0.0, 1.923, 0.68], [0.0, 5.77, 0.68], [3.846, 9.616, 0.68], [3.846, 1.923, 0.68], [3.846, 5.77, 0.68], [1.923, 5.77, 2.04], [1.923, 9.616, 2.04], [1.923, 1.923, 2.04], [5.77, 5.77, 2.04], [5.77, 9.616, 2.04], [5.77, 1.923, 2.04], [1.923, 7.693, 3.4], [1.923, 11.539, 3.4], [1.923, 3.846, 3.4], [5.77, 7.693, 3.4], [5.77, 11.539, 3.4], [5.77, 3.846, 3.4], [3.846, 3.846, 4.76], [3.846, 7.693, 4.76], [3.846, 0.0, 4.76], [0.0, 3.846, 4.76], [0.0, 7.693, 4.76], [0.0, 0.0, 4.76], [3.851, 5.759, 6.11], [3.886, 9.644, 6.117], [3.82, 1.919, 6.119], [7.665, 5.765, 6.132], [7.688, 9.583, 6.134], [7.698, 1.947, 6.137], [5.744, 1.975, 7.458], [1.956, 9.639, 7.449], [1.922, 5.676, 7.45], [5.742, 5.774, 7.518], [1.926, 1.951, 7.535], [5.782, 9.57, 7.538], [2.146, 7.632, 8.705], [5.765, 0.038, 8.784], [1.616, 0.011, 8.851], [5.809, 3.87, 8.889], [5.533, 7.634, 8.963], [2.055, 3.838, 8.974], [7.696, 8.164, 9.682], [3.713, 11.436, 9.898], [0.033, 3.507, 10.192], [7.394, 0.62, 10.449], [3.575, 6.742, 10.536], [4.162, 3.749, 10.58], [1.75, 9.548, 10.647], [4.364, 9.476, 11.013], [4.892, 1.453, 11.377], [1.14, 6.93, 11.328], [6.785, 9.91, 11.451], [2.02, 4.487, 11.455], [5.859, 7.617, 11.655], [2.017, 1.974, 12.012], [7.28, 5.055, 12.227], [6.975, 2.428, 12.317], [3.256, 11.284, 12.318], [3.012, 8.184, 12.531], [4.422, 5.631, 12.693], [5.668, 4.029, 12.582], [1.831, 9.899, 12.661], [0.588, 11.507, 12.774], [7.509, 6.94, 12.733], [4.056, 3.008, 13.128], [0.282, 8.808, 13.271], [2.835, 4.678, 13.348], [6.711, 10.444, 13.384], [4.779, 7.484, 13.401], [0.845, 1.774, 13.502], [5.561, 0.564, 13.669], [1.613, 6.315, 13.682], [5.05, 9.433, 13.843], [1.202, 3.664, 13.922], [3.896, 11.19, 14.111], [6.427, 6.797, 14.369], [2.651, 1.236, 14.458], [6.166, 4.244, 14.608], [2.401, 9.957, 14.626], [3.754, 7.413, 15.096], [7.602, 1.687, 15.201], [3.31, 4.742, 15.327], [7.189, 10.517, 15.374], [2.121, 6.393, 15.616], [5.996, 0.639, 15.62], [4.071, 9.224, 15.658], [0.163, 3.56, 15.617], [4.772, 2.278, 15.773], [0.885, 8.035, 15.761], [4.375, 11.195, 16.08], [0.52, 5.413, 16.17], [5.055, 4.146, 16.296], [1.239, 9.903, 16.312], [6.995, 7.021, 16.326], [3.172, 1.281, 16.375], [5.819, 8.667, 16.525], [1.953, 2.931, 16.543], [5.352, 5.998, 16.805], [1.527, 0.229, 16.815], [6.737, 3.442, 17.287], [2.908, 9.183, 17.266], [2.624, 6.588, 17.569], [6.479, 0.812, 17.573], [4.034, 4.023, 18.023], [0.187, 9.789, 18.034], [3.608, 1.351, 18.298], [7.44, 7.102, 18.312], [2.393, 2.997, 18.494], [6.246, 8.753, 18.501], [4.317, 5.889, 18.522], [0.474, 0.115, 18.527], [5.033, 10.364, 18.677], [1.164, 4.615, 18.674], [4.654, 7.755, 19.065], [0.799, 1.993, 19.029], [5.358, 0.696, 19.243], [1.483, 6.473, 19.273], [7.266, 3.611, 19.219], [3.426, 9.365, 19.209], [6.061, 5.248, 19.492], [2.242, 11.015, 19.429], [5.647, 2.563, 19.735], [1.8, 8.329, 19.755]]}}], "notes_on_the_results": {"notes": ["the chemical potentials given are in the middle of the range that the two crystals allow; the search could add or remove atoms at those, as if from a reservoir, and the interface energy includes what that gained; had the two crystals been their only source, with pure elements left over, the same cells would give about 1.7 J/m², or less if those elements reacted in turn", "in 1 of its 2 cells the two crystals have mixed, so the interface isn't abrupt: the barrier there is that of the mixed layer found, and not of the contact's own crystal and face, and the interface energy includes the heat of that reaction, as far as this thin cell and short search let it go"]}, "run_times": ["structure search with the learned potential PET-MAD, 3 runs (202 to 269 atoms): 821 to 1,312 s each on 16 vCPUs (AMD EPYC, Intel Xeon).", "r²SCAN relaxation in our DFT code, 2 runs (202 to 269 atoms): 401 to 699 s each on 16 vCPUs (AMD EPYC).", "r²SCAN single point in our DFT code (269 atoms): 339 s on 60 vCPUs (AMD EPYC).", "r²SCAN single point in our DFT code (202 atoms): 177 s on 16 vCPUs (Intel Xeon)."]}